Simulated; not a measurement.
{"formula": "Ca4In2N", "space_group": "I4_1/amd", "property": "pair of antisites", "of": {"defect": "Ca and In on each other's sites", "charge": 0}, "method": {"name": "r²SCAN supercell, relaxed in a fixed cell", "program": "dft", "known_error": "It wasn't checked against measurement; in our tests larger cells changed it by up to 0.52 eV, and may change it by more where the two atoms aren't neighbours or leave their sites."}, "notes": ["Two nearby atoms of unlike elements, from among Ca and In, were exchanged in a supercell of 56 atoms that repeats every 9.8 Å, and all atoms were relaxed in the fixed cell.", "An element's sites are numbered in the order in which the structure lists them."], "values": {"energy_to_exchange_two_nearby_atoms_eV": 2.95}, "structure": {"origin_choice": 2, "cell": {"a": 4.9, "c": 28.987}, "sites": [["Ca", "8e", 0, 0.25, 0.1242], ["Ca", "8e", 0, 0.25, 0.7939], ["In", "8e", 0, 0.25, 0.2847], ["N", "4a", 0, 0.75, 0.125]], "relaxed_in": "r²SCAN", "starting_structure": "a calculated one from the Materials Project"}, "ground_state": {"method": "r²SCAN", "program": "dft", "energy_above_hull_meV_per_atom": 0, "magnetic_order": "none"}, "notes_on_the_results": {"notes": ["The cheapest pair is Ca2–In (3.34 Å), whose exchange takes 2.95 eV.", "The mean distance to the atoms that were nearest to each site goes from 2.35 to 2.32 Å with In on Ca2's site (1 N) and from 3.37 to 3.42 Å with Ca on In's site (3 In and 5 Ca, which end at 3.14 to 3.71 Å). Those atoms are each site's nearest before the swap, and needn't be so afterwards.", "A learned potential (PET-OMat) gave DFT its first guesses, and found no other low minimum by pushing the atoms around this pair, leaving aside any in which it goes back. Also relaxed: Ca2–In (3.47 Å), 0.14 eV higher; Ca1–In (3.57 Å), 0.44 eV higher; Ca1–In (3.60 Å), 0.46 eV higher. Part of that comparison is only on the relaxation's coarser k-points."]}, "run_times": {"this_property": ["The learned potential PET-OMat, relaxations of a supercell with an antisite pair (56 atoms, 4 defect positions): 19 s on 16 vCPUs (Intel Xeon).", "r²SCAN relaxation in a fixed cell, 5 runs (56 atoms, 12 k-points): from 50 s (4 steps) to 87 s (5 steps) on 16 vCPUs (AMD EPYC), summing to 5.0 min.", "r²SCAN single point, 3 runs: from 61 s (14 atoms, 480 k-points) to 5.0 min (56 atoms, 120 k-points) on 16 vCPUs (AMD EPYC), summing to 10 min.", "r²SCAN single point (14 atoms, 48 k-points): 12 s on 4 vCPUs (AMD EPYC).", "Together these used 4.2 vCPU-hours.", "Its runs, timed or not, include those on the perfect crystal."]}}